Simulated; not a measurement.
{"formula": "RbCdCl3", "space_group": "Pnma", "property": "electronic permittivity and Born charges", "method": {"name": "HSE06 perturbation theory, with the ions held, on the structure from r²SCAN+rVV10", "program": "dft", "known_error": "In our tests of HSE06 on 19 crystals without moments, the electronic permittivity was typically 2% from the measured one, and at worst 35% too low."}, "notes": ["The indices and the reflectance, at normal incidence, hold well below the gap and above the vibrations, and the polarisability is by Clausius and Mossotti's relation. A single permittivity is a mean over directions, and the single index and the reflectance follow from the mean electronic permittivity. The principal indices are listed lowest first, and the birefringence is their spread.", "Tensors have x along a and y in the plane of a and b, and a Born tensor is that of the atom at its site's listed position, with a row for each direction of the field. An element's sites are numbered in the structure's order.", "The structure's stability wasn't tested in HSE06.", "The remaining notes are on the crystal's structure and ground state.", "The gap of a halide in r²SCAN+rVV10 is typically 25 to 35% too narrow, by our tests."], "caution": "The crystal's structure or ground state is in some doubt; see the notes after the results.", "values": {"electronic_permittivity": 2.93, "refractive_index": 1.71, "principal_refractive_indices": [1.697, 1.698, 1.736], "birefringence": 0.039, "reflectance_below_the_gap": 0.069, "electronic_polarisability_Å3_per_formula_unit": 12.4, "electronic_permittivity_tensor": [[2.88, 0, 0], [0, 3.01, 0], [0, 0, 2.88]], "born_charges_e": [{"site": "Rb", "mean": 1.27, "tensor": [[1.34, 0, -0.03], [0, 1.13, 0], [0.1, 0, 1.35]]}, {"site": "Cd", "mean": 2.33, "tensor": [[2.15, 0, 0.22], [0, 2.72, 0], [0.24, 0, 2.11]]}, {"site": "Cl1", "mean": -1.15, "tensor": [[-1.12, 0, -0.15], [0, -0.96, 0], [-0.17, 0, -1.37]]}, {"site": "Cl2", "mean": -1.24, "tensor": [[-1.15, 0, -0.23], [0, -1.58, 0], [-0.2, 0, -0.98]]}, {"site": "Cl3", "mean": -1.22, "tensor": [[-1.22, 0, -0.15], [0, -1.31, 0], [-0.13, 0, -1.12]]}]}, "measured": ["Measured: refractive index 1.696 (powder, at 589 nm, middle principal value, grain immersion in white light)."], "structure": {"cell": {"a": 8.882, "b": 4.017, "c": 14.893}, "sites": [["Rb", "4c", 0.0745, 0.25, 0.1736], ["Cd", "4c", 0.334, 0.25, 0.9434], ["Cl", "4c", 0.2125, 0.25, 0.7909], ["Cl", "4c", 0.331, 0.25, 0.5043], ["Cl", "4c", 0.4737, 0.25, 0.1012]], "relaxed_in": "r²SCAN+rVV10", "starting_structure": "a measured one from the Crystallography Open Database"}, "ground_state": {"method": "r²SCAN+rVV10", "program": "dft", "energy_above_hull_meV_per_atom": 0, "magnetic_order": "none"}, "notes_on_the_results": {"notes": ["The remaining notes are on the crystal's structure and ground state.", "Learned potentials relaxed some other structures of this formula and put them higher, and DFT didn't calculate them, so one may still be lower."]}, "run_times": {"this_property": ["HSE06 single point (20 atoms, 6 k-points): 14 s on 16 vCPUs (AMD EPYC).", "HSE06 DFPT permittivity and Born charges with their ground state (20 atoms, 6 k-points, further k-points of its own for the field's response): 64 s on 16 vCPUs (AMD EPYC).", "Together these used 21 vCPU-minutes."]}}